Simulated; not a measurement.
{"formula": "TlNiTc2O8", "space_group": "C2/m", "property": "relaxed structure and formation energy", "method": {"name": "r²SCAN+U (U = 2.4 eV on Ni)", "program": "our DFT code", "known_error": "On oxides and halides with a U in our tests, it missed measured formation enthalpies by 0.03 eV per atom and volumes by 1% on average. Its competing phases and elements may have used any of our builds. Put on one zero, their energies agreed within 0.13 meV per atom in nine of ten, but about one magnetic run in fifty ended in another state."}, "notes": ["A learned potential took the relaxation's first steps, and DFT finished it. No distortion of lower symmetry was looked for, except any that an order of spins or orbitals brings, so the crystal may be unstable against one.", "The values with spin–orbit coupling rest on a further run, with no atom moved and the spins started along c. All the others leave it out. In our tests on six compounds, our DFT code and VASP differed by 0.01 eV per atom on average in the coupling's effect on the formation energy.", "The hull is built from a list of measured and predicted phases of these elements, in the same method. Most of those were relaxed by a learned potential and then loosely by DFT, which in a few left the potential's cell as it was.", "The energies of the metals with a U, and of O₂, F₂ and Cl₂, each have a shift that is fitted to measured formation enthalpies.", "The density takes Tc's mass number as 98.", "The states at the Fermi level are averaged over about 0.1 eV.", "A label such as O1 counts that element's sites, in the structure's order.", "The formation energy is relative to hcp Tl, Ni's fitted energy, hcp Tc and O₂'s fitted energy.", "Our list of phases has no other structure of this formula, so none was compared.", "Technetium has no stable isotope, so this crystal is radioactive.", "r²SCAN+U can choose the wrong magnetic order, or give one to a crystal that really has none."], "caution": "Some of these results are doubtful; see the notes after them.", "values": {"formation_energy_eV_per_atom": -1.485, "energy_above_hull_meV_per_atom": 57, "band_gap_eV": 0.0, "states_at_fermi_level_per_eV_per_atom": 0.33, "unenhanced_sommerfeld_coefficient_mJ_per_K2_per_mol_of_atoms": 0.77, "density_g_per_cm3": 4.91, "volume_Å3_per_atom": 16.53, "magnetic_order": "ferromagnetic", "kind_of_order_is_decided_in_this_method": true, "net_moment_μB_per_formula_unit": 1.0, "formation_energy_with_spin_orbit_eV_per_atom": -1.468, "band_gap_with_spin_orbit_eV": 0.0, "states_at_fermi_level_with_spin_orbit_per_eV_per_atom": 0.33, "dimensions_of_bonding": 3, "is_polar": false, "nearest_neighbours_Å": {"Tc–O": 1.72, "Ni–O": 2.0, "Tl–O": 2.87}, "neighbours": {"Tl": "10 O (4 at 2.87, 2 at 2.96 and 4 at 3.34 Å)", "Ni": "6 O (2 at 2.00 and 4 at 2.05 Å) [NiO₆ octahedron]", "Tc": "4 O (1 at 1.72, 1 at 1.73 and 2 at 1.75 Å) [TcO₄ tetrahedron]", "O1": "1 Tc at 1.73 Å and 1 Ni at 2.00 Å (Tc–O–Ni 145°)", "O2": "1 Tc at 1.72 Å and 3 Tl (1 at 2.96 and 2 at 3.34 Å)", "O3": "1 Tc at 1.75 Å, 1 Ni at 2.05 Å (Tc–O–Ni 134°) and 1 Tl at 2.87 Å"}, "shortest_distances_of_other_pairs_Å": {"Ni–Tc": 3.51, "Tl–Tc": 3.77, "Tl–Ni": 3.96}, "lowest_mixture_of_other_formulas": [{"formula": "TlTcO4", "space_group": "P2_1/c", "share_of_atoms": 0.5, "formation_energy_eV_per_atom": -1.565, "structure_is_by_analogy": true}, {"formula": "NiTc2O8", "space_group": "P-3", "share_of_atoms": 0.306, "formation_energy_eV_per_atom": -1.555, "structure_is_by_analogy": true}, {"formula": "NiO", "space_group": "Fm-3m", "share_of_atoms": 0.111, "formation_energy_eV_per_atom": -1.234, "structure_is_from": "the Materials Project"}, {"formula": "TcO2", "space_group": "P2_1/c", "share_of_atoms": 0.083, "formation_energy_eV_per_atom": -1.766, "structure_is_from": "the Materials Project"}], "energy_above_that_mixture_meV_per_atom": 57}, "structure": {"cell": {"a": 8.817, "b": 5.719, "c": 7.913, "beta": 96.16}, "sites": [["Tl", "2a", 0, 0, 0], ["Ni", "2c", 0, 0, 0.5], ["Tc", "4i", 0.3797, 0, 0.7053], ["O", "4i", 0.227, 0, 0.5478], ["O", "4i", 0.3143, 0, 0.9019], ["O", "8j", 0.0093, 0.2493, 0.3153]], "relaxed_in": "r²SCAN+U (U = 2.4 eV on Ni)", "before_relaxation": {"source": "a calculated one from the Alexandria database", "space_group": "C2/m", "cell": {"a": 9.091, "b": 5.806, "c": 8.035, "beta": 94.25}, "sites": [["Tl", "2a", 0, 0, 0], ["Ni", "2c", 0, 0, 0.5], ["Tc", "4i", 0.3708, 0, 0.7064], ["O", "4i", 0.2213, 0, 0.5547], ["O", "4i", 0.3078, 0, 0.9063], ["O", "8j", 0.0208, 0.2486, 0.3169]]}}, "notes_on_the_results": {"notes": ["Through its 10 O, Tl shares edges with 6 Tl, 2 Ni and 4 Tc, and corners with 2 Tc. Through its 6 O, Ni shares edges with 2 Tl, and corners with 6 Tc. Through its 4 O, Tc shares edges with 2 Tl, and corners with 1 Tl and 3 Ni.", "Occupations of the d shells' natural orbitals, out of 1 for each spin, with U = 2.4 eV on Ni: Ni, majority 0.99 × 3, 0.98 × 2 and minority 0.99 × 3, 0.18, 0.15.", "The electrons with a U may settle in several states, and this is the lowest that a search found in this cell.", "Its Fermi level lies about 0.3 eV above a gap of about 2.5 eV, with 1 electron between them for every 12 atoms.", "The crystal comes out as a metal with its U, which suits insulators: a U favours moments, and an order of charges or orbitals that would open a gap can be missed."]}, "run_times": {"relaxation_and_ground_state": ["The learned potential PET-OMat, first guess at the structure, which DFT may not use (12 atoms): 6 s on 4 vCPUs (AMD EPYC).", "Our DFT code, r²SCAN+U single point, 11 runs (12 atoms): from 12 s (30 k-points, spin-polarised, light settings) to 51 s (96 k-points, spin-polarised, light settings) on 4 vCPUs (Intel Xeon), summing to 4.9 min.", "Our DFT code, r²SCAN+U single point, 12 runs (spin-polarised, light settings): from 11 s (24 atoms, 48 k-points) to 33 s (24 atoms, 50 k-points) on 16 vCPUs, summing to 4.2 min.", "Our DFT code, r²SCAN+U search for the lowest filling of the orbitals, 2 runs (12 atoms, 18 k-points, spin-polarised, light settings): 17 to 80 s each on 4 vCPUs (Intel Xeon).", "Our DFT code, r²SCAN+U relaxation, 4 runs (spin-polarised): from 20 s (12 atoms, 480 k-points, 2 steps) to 1.8 min (24 atoms, 240 k-points, 4 steps) on 16 vCPUs, summing to 3.5 min.", "Our DFT code, r²SCAN+U single point with band energies, 2 runs (12 atoms, 480 k-points, spin-polarised): 48 s (bands at 32 k-points) and 1.9 min (bands at 327 k-points) on 16 vCPUs (Intel Xeon).", "Our DFT code, r²SCAN+U single point with density of states (12 atoms, 108 k-points, 864-point k-mesh for the density of states, spin-polarised): 28 s on 16 vCPUs (Intel Xeon).", "Our DFT code, r²SCAN+U+SOC single point with density of states (12 atoms, 108 k-points, 864-point k-mesh for the density of states): 62 s on 16 vCPUs (Intel Xeon).", "Together these used 3.6 vCPU-hours."]}}